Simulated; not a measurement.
{"material": "amorphous SiO₂/largely crystalline HfO₂ with an oxide layer of 50% Gd and 50% Ho", "family": "dipole layers between amorphous silica and largely crystalline hafnia", "design": {"dopant": "Ho", "codopant": "Gd", "share": 50}, "added_cations_1e14_per_cm2": {"Gd": 3.63, "Ho": 3.63}, "method": "Learned potentials made this structure. NEP89 quenched the two films, and PET-MAD relaxed them, and then, with every mass set to 25 u, melted the middle of the stack at 5000 K, held it at 3200 K for 4.5 ps, cooled it to 1400 K in 9 ps and then to 100 K, and relaxed it. r²SCAN in VASP at 420 eV (PAW, Γ point, dipole correction) then relaxed it for up to 12 steps, towards 0.12 eV/Å. Atoms tagged 0 stayed where the potentials put them, and those tagged 2 moved as one body. A threshold shift is the vacuum step of a blank, which is the same stack with a layer of HfO₂, less this stack's. The learned potential is poor for open 4f shells, so it melted Y in place of Gd, and only the DFT relaxation tells the two apart. There Gd is trivalent, with its 4f electrons held in the core, so their levels are left out of the gap. The learned potential is poor for open 4f shells, so it melted Y in place of Ho, and only the DFT relaxation tells the two apart. There Ho is trivalent, with its 4f electrons held in the core, so their levels are left out of the gap. Our DFT code has no PAW file of Eu, Gd or Yb with 4f in the core, so VASP calculated these cells. The undoped ones are our DFT code's.", "check_against_measurements": "This method missed its check: for six elements, differences between mean shifts were 0.32 V off, where 0.25 was allowed and predicting no change gives 0.44. That supports a large change's direction, and not its size. The other quantities are unchecked. Measured with Gd alone, in other stacks: about −0.35 V from a cap of unknown dose, though +0.11 V without the gate's silicon overlayer (Caraveo-Frescas et al., Applied Physics Letters, 2012). No measured shift was compared for Ho.", "limits": "There is no silicon channel, gate metal or fixed charge, and the layer was put at the interface by hand. The potentials have no explicit long-range electrostatics. PET-MAD's energies favour large dipoles more than r²SCAN's do, so it probably exaggerates differences between layers. The slab's free faces can set its gap. The melt's height is fixed by an assumed volume for each oxide, which the added thickness mostly repeats.", "note": "This is one small glass. Its step scatters from glass to glass by 0.6 to 1.2 V, depending on the layer, so only the mean of many is a prediction. A state's shares are of its weight inside VASP's PAW spheres, and another division would give other shares.", "caution": "Some of these results are doubtful; see the notes after them.", "zero_of_the_shifts": "The blank only adds HfO₂ to HfO₂, which should shift nothing, yet its vacuum step lies 0.26 ± 0.05 V from that of the stack with no layer, for an unknown cause. So the zero of these shifts is unsure by about that much, and those from the blank were mostly more negative than the measured ones.", "threshold_shift_of_all_cells_V": {"mean": -0.358, "standard_error": 0.07, "cells": 127, "mean_from_the_stack_with_no_layer": -0.099}, "r2SCAN": {"vacuum_step_hafnia_less_silica_eV": -0.036, "slab_gap_eV": 4.096, "highest_filled_state_shares": {"O": 0.87, "Si": 0.0, "Hf": 0.01, "Ho": 0.05, "Gd": 0.08}, "lowest_empty_state_shares": {"O": 0.45, "Si": 0.27, "Hf": 0.03, "Ho": 0.05, "Gd": 0.21}, "threshold_shift_V": -1.805, "largest_force_left_eV_per_angstrom": 0.089, "dopants": {"Gd": {"effective_coordination_number": 4.41, "oxygen_bond_angstrom": 2.247, "share_of_its_oxygens_on_Si": 0.5, "share_of_its_oxygens_on_Hf": 0.44}, "Ho": {"effective_coordination_number": 5.47, "oxygen_bond_angstrom": 2.265, "share_of_its_oxygens_on_Si": 0.33, "share_of_its_oxygens_on_Hf": 0.62}}, "Si_O_Si_bridges": 43, "oxygens_on_one_Si": 10, "O_O_bonds": 0}, "structure_from_the_learned_potentials": {"cell_angstrom": [10.5, 10.5, 29.0], "elements": "O Si O Si O O Si Si O Si O Si O O O O Si O O O O Si Si O O O Si O O O O O Si O O O O Si O O O O Si O O Si Si Si O O O Si O O Si O O O O O O Si Si O O O O O Si Si Si Si O Hf O O Hf O O O Hf Hf O O O Hf O Hf O Hf O O Hf O O O O Hf O O O O O Hf Hf O O Hf Hf O O Hf Hf O Hf O O Hf O O O O O O O O Hf O Hf O Hf O O O O O O Hf O O O Hf Hf Hf O O Ho Gd Ho O Gd Ho O O O O O O O Ho Gd O O Gd", "tags": "00111000011111000101011110011001010101110110101111110011011000000000001111222222211212111121222212111111212122222222212111122221112212121111211111111111111111111111", "positions_angstrom": [[10.264, 2.8, 5.278], [2.263, 7.018, 6.823], [2.187, 2.993, 15.09], [9.154, 1.264, 13.0], [4.067, 8.081, 10.71], [3.798, 2.827, 8.068], [10.419, 5.594, 7.318], [8.931, 3.667, 5.787], [3.517, 6.931, 5.82], [5.191, 8.825, 11.677], [4.134, 0.998, 9.813], [3.438, 2.455, 9.626], [7.754, 5.756, 12.44], [5.951, 9.901, 10.721], [2.628, 7.058, 8.403], [5.298, 7.05, 7.643], [6.586, 6.3, 8.236], [6.27, 3.016, 16.617], [7.691, 7.498, 8.301], [8.863, 6.568, 10.438], [1.378, 5.684, 6.639], [1.331, 1.476, 11.548], [7.864, 2.364, 10.52], [9.233, 2.17, 9.661], [0.907, 0.027, 10.949], [4.754, 1.205, 6.126], [3.985, 2.627, 6.463], [6.662, 1.699, 9.686], [4.005, 9.973, 15.678], [5.816, 10.239, 8.097], [1.142, 0.468, 5.908], [7.788, 3.956, 10.566], [9.658, 3.0, 8.348], [6.497, 10.471, 14.828], [2.437, 2.69, 5.915], [4.578, 9.532, 13.039], [10.167, 6.987, 8.095], [7.612, 5.508, 10.872], [4.092, 3.601, 10.545], [7.896, 1.751, 12.02], [7.506, 3.908, 5.001], [1.458, 8.138, 10.356], [5.64, 0.453, 9.555], [3.308, 9.922, 7.218], [2.71, 4.117, 12.828], [5.055, 7.336, 6.056], [0.673, 9.437, 9.804], [9.069, 7.525, 9.122], [6.431, 5.893, 9.798], [10.467, 1.953, 12.307], [9.573, 8.928, 9.807], [3.017, 2.715, 13.706], [1.452, 8.335, 6.314], [1.031, 9.946, 8.315], [2.797, 7.273, 10.03], [1.916, 2.295, 10.245], [5.306, 8.948, 5.832], [6.442, 7.952, 12.225], [4.553, 5.546, 15.53], [5.923, 6.235, 5.191], [10.247, 4.506, 8.5], [1.723, 9.815, 6.893], [6.281, 4.722, 5.762], [6.855, 5.044, 7.251], [4.933, 3.802, 5.834], [8.547, 2.899, 7.17], [9.44, 5.187, 6.097], [0.447, 2.175, 7.763], [0.943, 2.064, 6.194], [4.836, 10.209, 6.791], [5.174, 9.524, 14.597], [3.585, 4.761, 11.574], [0.231, 0.276, 15.558], [4.168, 9.928, 17.816], [0.601, 6.355, 23.936], [0.596, 8.796, 23.998], [9.35, 2.409, 23.575], [2.347, 6.404, 21.977], [4.096, 6.354, 23.934], [2.348, 1.156, 21.993], [2.347, 7.65, 23.566], [6.032, 1.258, 19.905], [1.932, 7.397, 14.706], [9.347, 9.129, 22.184], [8.856, 5.39, 17.999], [5.85, 2.408, 23.575], [7.641, 10.453, 20.324], [7.511, 9.058, 18.747], [7.53, 8.082, 16.964], [2.216, 5.268, 19.48], [5.844, 6.408, 21.976], [5.947, 5.347, 18.059], [0.6, 4.991, 22.459], [2.348, 3.874, 22.178], [7.598, 8.797, 23.999], [0.598, 3.553, 23.994], [7.35, 5.745, 15.556], [9.348, 7.652, 23.568], [7.86, 2.434, 19.769], [9.091, 10.145, 13.111], [10.484, 4.954, 15.677], [6.194, 7.969, 19.677], [0.934, 6.973, 19.228], [9.505, 6.073, 19.79], [4.098, 10.243, 22.475], [0.569, 10.46, 20.131], [9.35, 6.404, 21.98], [9.457, 1.285, 19.276], [7.599, 10.244, 22.478], [5.849, 3.879, 22.18], [7.599, 1.111, 23.952], [2.348, 2.406, 23.576], [0.598, 10.243, 22.476], [9.352, 3.874, 22.176], [7.601, 4.991, 22.457], [0.601, 1.109, 23.952], [4.096, 8.795, 23.996], [0.364, 8.823, 18.656], [4.099, 1.109, 23.951], [4.111, 0.22, 20.051], [4.034, 5.466, 20.319], [2.763, 3.268, 19.544], [5.578, 3.004, 19.122], [5.849, 9.133, 22.188], [7.602, 3.554, 23.99], [5.848, 1.16, 21.993], [5.847, 7.651, 23.566], [4.844, 5.461, 12.19], [9.18, 6.378, 16.091], [4.519, 7.984, 17.609], [4.098, 4.99, 22.459], [2.347, 9.129, 22.184], [7.622, 5.207, 20.3], [9.349, 1.155, 21.994], [0.446, 4.752, 20.336], [7.596, 6.356, 23.93], [6.1, 0.055, 18.201], [2.307, 1.391, 19.526], [2.574, 5.064, 17.559], [10.368, 8.143, 16.778], [4.097, 3.552, 23.992], [7.428, 3.686, 18.171], [5.741, 6.781, 16.618], [5.852, 6.127, 19.918], [2.667, 5.823, 10.733], [9.098, 8.01, 19.516], [4.185, 3.442, 17.484], [8.632, 8.067, 12.428], [2.225, 5.452, 15.332], [8.987, 7.736, 14.47], [1.762, 9.21, 15.641], [8.83, 9.678, 15.574], [2.44, 1.492, 12.743], [3.417, 1.384, 17.785], [9.194, 10.21, 18.054], [0.67, 1.925, 18.415], [5.598, 7.993, 14.895], [8.814, 1.926, 14.452], [8.866, 2.442, 17.476], [6.019, 6.158, 13.72], [0.102, 2.436, 16.119], [2.136, 9.502, 17.914], [4.587, 2.522, 13.978], [6.546, 2.157, 14.729]]}, "structure_after_r2SCAN": {"cell_angstrom": [10.5, 10.5, 29.0], "elements": "O Si O Si O O Si Si O Si O Si O O O O Si O O O O Si Si O O O Si O O O O O Si O O O O Si O O O O Si O O Si Si Si O O O Si O O Si O O O O O O Si Si O O O O O Si Si Si Si O Hf O O Hf O O O Hf Hf O O O Hf O Hf O Hf O O Hf O O O O Hf O O O O O Hf Hf O O Hf Hf O O Hf Hf O Hf O O Hf O O O O O O O O Hf O Hf O Hf O O O O O O Hf O O O Hf Hf Hf O O Ho Gd Ho O Gd Ho O O O O O O O Ho Gd O O Gd", "tags": "00111000011111000101011110011001010101110110101111110011011000000000001111222222211212111121222212111111212122222222212111122221112212121111211111111111111111111111", "positions_angstrom": [[10.264, 2.8, 5.278], [2.263, 7.018, 6.823], [2.224, 2.97, 15.062], [9.079, 1.296, 12.902], [4.046, 8.103, 10.621], [3.798, 2.827, 8.068], [10.419, 5.594, 7.318], [8.931, 3.667, 5.787], [3.517, 6.931, 5.82], [5.163, 8.842, 11.586], [4.078, 0.969, 9.781], [3.38, 2.427, 9.601], [7.734, 5.702, 12.384], [5.962, 9.931, 10.679], [2.628, 7.058, 8.403], [5.298, 7.05, 7.643], [6.586, 6.3, 8.236], [5.954, 2.982, 16.442], [7.691, 7.498, 8.301], [8.869, 6.535, 10.388], [1.378, 5.684, 6.639], [1.251, 1.49, 11.485], [7.822, 2.365, 10.434], [9.201, 2.106, 9.606], [0.873, 0.013, 10.941], [4.754, 1.205, 6.126], [3.985, 2.627, 6.463], [6.582, 1.763, 9.61], [3.875, 9.944, 15.524], [5.816, 10.239, 8.097], [1.142, 0.468, 5.908], [7.842, 3.958, 10.43], [9.658, 3.0, 8.348], [6.416, 10.456, 14.73], [2.437, 2.69, 5.915], [4.526, 9.564, 12.91], [10.167, 6.987, 8.095], [7.616, 5.48, 10.825], [4.001, 3.564, 10.533], [7.812, 1.756, 11.925], [7.506, 3.908, 5.001], [1.424, 8.13, 10.336], [5.605, 0.481, 9.533], [3.308, 9.922, 7.218], [2.614, 4.144, 12.788], [5.055, 7.336, 6.056], [0.652, 9.434, 9.795], [9.068, 7.523, 9.109], [6.42, 5.878, 9.78], [10.376, 1.991, 12.186], [9.553, 8.932, 9.781], [2.968, 2.721, 13.629], [1.452, 8.335, 6.314], [1.031, 9.946, 8.315], [2.767, 7.273, 10.02], [1.84, 2.276, 10.168], [5.306, 8.948, 5.832], [6.392, 7.921, 12.086], [4.364, 5.585, 15.215], [5.923, 6.235, 5.191], [10.247, 4.506, 8.5], [1.723, 9.815, 6.893], [6.281, 4.722, 5.762], [6.855, 5.044, 7.251], [4.933, 3.802, 5.834], [8.547, 2.899, 7.17], [9.44, 5.187, 6.097], [0.447, 2.175, 7.763], [0.943, 2.064, 6.194], [4.836, 10.209, 6.791], [5.081, 9.532, 14.482], [3.524, 4.751, 11.539], [0.044, 0.258, 15.404], [3.915, 9.805, 17.675], [0.304, 6.247, 23.597], [0.299, 8.689, 23.658], [9.054, 2.301, 23.236], [2.05, 6.296, 21.638], [3.8, 6.246, 23.595], [2.051, 1.049, 21.654], [2.05, 7.542, 23.227], [5.759, 1.184, 19.609], [1.697, 7.366, 14.444], [9.05, 9.021, 21.845], [8.623, 5.3, 17.726], [5.553, 2.301, 23.236], [7.382, 10.377, 20.022], [7.252, 8.968, 18.483], [7.311, 7.979, 16.746], [1.938, 5.171, 19.19], [5.548, 6.3, 21.637], [5.703, 5.283, 17.79], [0.303, 4.883, 22.12], [2.051, 3.767, 21.839], [7.302, 8.689, 23.66], [0.302, 3.445, 23.654], [7.17, 5.639, 15.358], [9.051, 7.545, 23.228], [7.542, 2.346, 19.524], [9.021, 10.182, 13.009], [10.326, 4.93, 15.435], [5.899, 7.91, 19.379], [0.651, 6.874, 18.937], [9.231, 5.996, 19.502], [3.801, 10.135, 22.136], [0.265, 10.35, 19.87], [9.054, 6.297, 21.641], [9.133, 1.181, 19.063], [7.302, 10.137, 22.138], [5.553, 3.771, 21.841], [7.303, 1.003, 23.613], [2.052, 2.298, 23.236], [0.301, 10.135, 22.137], [9.055, 3.767, 21.837], [7.305, 4.883, 22.118], [0.305, 1.002, 23.613], [3.799, 8.687, 23.656], [0.101, 8.727, 18.409], [3.803, 1.001, 23.612], [3.836, 0.089, 19.787], [3.753, 5.359, 19.999], [2.453, 3.169, 19.211], [5.259, 2.913, 18.866], [5.552, 9.025, 21.849], [7.305, 3.446, 23.651], [5.552, 1.053, 21.654], [5.551, 7.543, 23.227], [4.83, 5.413, 12.073], [8.98, 6.294, 15.881], [4.21, 7.87, 17.347], [3.801, 4.883, 22.119], [2.05, 9.022, 21.845], [7.32, 5.121, 19.967], [9.052, 1.048, 21.655], [0.155, 4.662, 20.021], [7.3, 6.248, 23.591], [5.834, -0.038, 17.943], [2.006, 1.283, 19.274], [2.364, 5.017, 17.285], [10.15, 8.097, 16.535], [3.801, 3.444, 23.652], [7.124, 3.634, 17.967], [5.502, 6.729, 16.393], [5.55, 6.068, 19.615], [2.613, 5.828, 10.714], [8.83, 7.924, 19.237], [3.847, 3.283, 17.22], [8.594, 8.106, 12.302], [2.077, 5.449, 15.089], [8.761, 7.709, 14.33], [1.605, 9.198, 15.418], [8.67, 9.62, 15.457], [2.334, 1.515, 12.69], [3.12, 1.245, 17.559], [8.918, 10.134, 17.788], [0.352, 1.846, 18.24], [5.485, 7.99, 14.721], [8.748, 2.012, 14.315], [8.565, 2.39, 17.254], [5.977, 6.187, 13.568], [-0.084, 2.436, 15.991], [1.88, 9.415, 17.739], [4.543, 2.507, 13.733], [6.473, 2.18, 14.593]]}, "notes_on_the_results": {"known_limit": "Where our DFT code holds a lanthanide's 4f shell in the core, it uses pslibrary's PAW files with an added f projector. That projector was set by agreement with VASP, so a repeat in VASP isn't wholly independent. "}, "run_times": ["melt and quench of 2 cells with the learned potential PET-MAD, 64 runs (164 atoms): 2,110 to 5,670 s each on 4 vCPUs (AMD EPYC, Intel Xeon).", "r²SCAN relaxation in VASP, 128 runs (164 atoms): 1,532 to 10,243 s each on 16 vCPUs (AMD EPYC, Intel Xeon).", "HSE06 single point in VASP, 4 runs (164 atoms): 1,679 to 2,540 s each on 16 vCPUs (AMD EPYC, Intel Xeon)."]}